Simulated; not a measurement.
{"formula": "FeCO3", "space_group": "R-3c", "property": "the electronic and static permittivities, Born charges and optical vibrations at Γ", "method": {"name": "the dielectric response, starting from the crystal as relaxed in PBE", "program": "our DFT code", "run_in": "PBE", "as_run": ["Our DFT code calculated the response to a field and the vibrations at Γ by perturbation theory in PBE, for the relaxed crystal, in its magnetic order and averaged over that order's domains."], "by_quantity": ["birefringence: PBE, of the electrons alone, at long wavelengths; in size", "refractive index: PBE, of the electrons alone, at long wavelengths"], "in_general": "Perturbation theory gives the electronic permittivity and, except in most magnets, the Born charges. Where it can't take the ground state's functional, another stands in. Harmonic vibrations give the ions' part. Against measurements, r²SCAN's electronic permittivity was typically 5% off (HSE06's 2%), at worst 31% high or 66% low, and the top frequency 3%. Across 120 crystals, r²SCAN's static permittivity was typically 4% off below 20, and 21% above. Our DFT code gives the electrons' response and force constants. A repeat uses VASP. Our own scripts take slopes where runs give only forces or Berry phases, impose symmetry and sum rules, find the modes, and apply Gonze and Lee's formulas.", "caveats": ["In our tests r²SCAN's ε∞ was 7% above measurement in GaAs, but 29% in Cu₂O, whose band edge has d states."]}, "notes": ["Our DFT code calculated the response to a field and the vibrations at Γ by perturbation theory in PBE, for the relaxed crystal, in its magnetic order and averaged over that order's domains."], "caution": "Some of these results are doubtful; see the notes after them.", "values": {"electronic_permittivity": 7.71, "static_permittivity": 13.2, "refractive_index": 2.777, "birefringence": 0.088, "lowest_optical_vibration_at_Γ_in_cm⁻¹": 172, "highest_vibration_at_Γ_without_the_longitudinal_shift_in_cm⁻¹": 1341, "highest_vibration_at_Γ_with_the_longitudinal_shift_in_cm⁻¹": 1424}, "structure": {"cell": {"a": 4.717, "c": 15.473}, "sites": [["Fe", "6b", 0, 0, 0], ["C", "6a", 0, 0, 0.25], ["O", "18e", 0.2748, 0, 0.25]], "relaxed_in": "PBE", "starting_structure": "a measured one from the Crystallography Open Database"}, "notes_on_the_results": {"notes": ["Electronic permittivity ε∞, with the ions held: 7.87 in the plane of a and b and 7.39 along c, with a mean of 7.71. Well below the gap and above the vibrations, the mean gives a refractive index of 2.777, and the birefringence is 0.088, with the lower index for a field along c. In PBE, whose gaps are usually too narrow, the least direct gap is only 0.33 eV, so the index and the figures that follow from it may be too large. In our tests r²SCAN's ε∞ was 7% above measurement in GaAs, but 29% in Cu₂O, whose band edge has d states.", "Born charges in e, as means over directions: Fe +2.50, C +2.45 (principal values +0.23, +3.55 and +3.55), O −1.65 (principal values −2.86, −1.43 and −0.66).", "Static permittivity, with the ions free and the cell held: 14.0 in the plane of a and b and 11.7 along c, with a mean of 13.2. Of the 5.52 that the ions add to the mean, 2.07 comes from the vibration at 272 cm⁻¹ (kinetic energy 64% O and 30% Fe), 1.35 from that at 198 cm⁻¹ (71% O and 27% Fe) and 1.19 from that at 176 cm⁻¹ (52% O and 41% Fe). The polar vibrations' mean frequency, weighted by what each adds and taken over inverse squares, is 231 cm⁻¹.", "Optical vibrations at Γ, without the longitudinal shift, run from 172 to 1341 cm⁻¹, and number 27. The lowest one's kinetic energy is 95% Fe, and the highest one's 74% C and 26% O. With the field that a long polar wave brings, the highest frequency in any direction is 1424 cm⁻¹."], "on_the_method": {"caveats": ["In PBE, whose gaps are usually too narrow, the least direct gap is only 0.33 eV, so the index and the figures that follow from it may be too large."]}}, "run_times": {"this_calculation": ["Our DFT code, PBE DFPT Γ-point phonons, permittivity and Born charges with their ground state (20 atoms, 200 k-points, 800-point k-mesh for the field's response in a reduced basis, spin-polarised): 20 min on 16 vCPUs (AMD EPYC)."]}}